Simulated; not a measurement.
{"kind": "a ferroelectric domain wall in a random alloy", "material": "Al₀.₈₃₃Sc₀.₀₈₃Ga₀.₀₈₃N", "phase": "wurtzite (P6₃mc), whose non-polar parent has flat hexagonal layers. That phase is assumed, and needn't be the stable one, nor switch in practice", "condition": "on its own relaxed lattice", "wall": "180° wall on (11-20), the armchair inversion boundary", "method": "Plane-wave PAW DFT at 0 K, with no applied field and no zero-point energy, in the DFT code, whose builds are named with the runs below. The main method is r²SCAN+rVV10, on whose forces the structures were relaxed. The periodic cell has 240 sites and two walls, and is 24 Å long. It holds one random arrangement (number 1), with the guests spread evenly over the planes, and its lattice is the single domain's, relaxed in the host's shape. The wall's energy is the mean of four walls, from two cells in which the domains have changed places, so that the alloy's local preference for either domain cancels. One wall was then put at four places, 1.6 Å apart, which climbing elastic bands join, with the wall held flat, so that all the rows of atoms in one plane reverse together. A wall that moves row by row meets lower barriers. The learned potential PET-MAD proposed starts and steps. It relaxed 6 shaken copies of each single domain, 11 of each place of the wall and several starting paths for each band, and DFT tried the lowest. A copy of a single domain in which a row had reversed wasn't counted, though in a rich alloy one can be lower. The values in r²SCAN, PBEsol, LDA and HSE06 are single points on the main method's structures, stretched as each one's lattice of the pure host is, which tend to agree better than separate relaxations would. In a rich alloy the pure host's stretch leaves the other methods under stress. The DFT code's energies are on a shifted 2×2×1 k-mesh, at a cutoff of 540 eV (510 in HSE06). Its search for lower electronic states was on for each of those points, which were closed shells, without spin.", "numerical_checks": "One arrangement in a small cell is only a sample. Along one series of AlScN the wall's energy strayed from a smooth trend by up to about 20%. Barriers hold only for the cell that is named, since in AlN eight lone defects' effects on one changed by 100% of their mean size, on average, in a cell of twice the area.", "series": ["The 180° wall on (11-20), the armchair inversion boundary, in AlN alloyed with Sc and Ga in the ratio 1:1, in arrangement 1, changing the share of its Al that is replaced", "The 180° wall on (11-20), the armchair inversion boundary, in AlN with about 17% of its Al replaced, in arrangement 1, changing the guests"], "lab_check": "No measured barrier or binding energy was found, nor any directly measured wall energy, so those are unchecked. The main method met five of six marks on walls' structure and gap, which were set beforehand. At GaN's (10-10) wall one domain's Ga layers lie 7.5 pm along c from the other's N layers, against a measured 8 ± 1 (7% less), and the wall expands by 4.7 pm, against 0 ± 4, which is the miss (1.7% of the planes' spacing; Labat et al., doi:10.1021/acsnano.5b03857). That plane is lower than (11-20), as is seen. The gap there is unchanged within 0.4%, where luminescence suggests a fall of 0.55% (arXiv:1607.04036). That met its mark only barely, so small changes of a gap shouldn't be trusted. In GaN with 31% Sc, the steps between facing columns are 2% larger for the metals, and 15% smaller for N, than those imaged in a film that its authors modelled at that share (arXiv:2312.08645).", "wall_energy_mJ_per_m2": {"r²SCAN+rVV10": 283, "r²SCAN": 270, "PBEsol": 273, "LDA": 288, "HSE06": 271}, "mean_barrier_of_the_three_steps_in_both_directions_mJ_per_m2": {"r²SCAN+rVV10": 295, "r²SCAN": 296, "PBEsol": 267, "LDA": 281, "HSE06": 293}, "agreement": "The methods agree on the sign of the wall's energy, and span 6% of the largest value. The methods agree on the sign of the mean barrier to one step of the wall, and span 10% of the largest value.", "frame": "The wall lies in the xy plane, with the domain A above it and B below, and a step moves it upwards, so that B grows. From the non-polar parent, A's cations are shifted against its anions towards +x, and B's towards −x, and at a 90° wall both towards +z as well. A row is a line of atoms along x.", "steps": [{"band": 1, "cations_in_the_rows_that_reverse": {"Al": 7, "Sc": 1}, "barrier_upwards_and_downwards_eV": {"r²SCAN+rVV10": [2.007, 1.979], "r²SCAN": [2.017, 1.989], "PBEsol": [1.826, 1.798], "LDA": [1.892, 1.865], "HSE06": [1.99, 1.961]}}, {"band": 2, "cations_in_the_rows_that_reverse": {"Al": 6, "Ga": 1, "Sc": 1}, "barrier_upwards_and_downwards_eV": {"r²SCAN+rVV10": [1.882, 1.806], "r²SCAN": [1.89, 1.82], "PBEsol": [1.72, 1.638], "LDA": [1.785, 1.696], "HSE06": [1.875, 1.795]}}, {"band": 3, "cations_in_the_rows_that_reverse": {"Al": 7, "Ga": 1}, "barrier_upwards_and_downwards_eV": {"r²SCAN+rVV10": [2.124, 2.277], "r²SCAN": [2.128, 2.281], "PBEsol": [1.937, 2.068], "LDA": [2.009, 2.145], "HSE06": [2.094, 2.25]}}], "in_r²SCAN+rVV10": {"lattice_Å": {"a": 3.146, "c": 5.013}, "shift_between_the_domains_as_a_share_of_the_pure_host's": 0.996, "wall's_area_in_the_cell_Å2": 109.2, "pure_host's_wall_energy_mJ_per_m2": 299, "bonds_and_charges": {"about": "An ion's neighbours are the counter-ions within 1.27 times the mean of its three shortest bonds.", "in_a_single_domain": {"Al": {"ions_by_number_of_neighbours": {"4": 100}, "shortest_mean_longest_bond_Å": [1.855, 1.895, 1.961], "least_and_most_Bader_charge": [2.49, 2.5]}, "N": {"least_and_most_Bader_charge": [-2.5, -1.93]}, "Sc": {"ions_by_number_of_neighbours": {"4": 10}, "shortest_mean_longest_bond_Å": [2.004, 2.055, 2.095], "least_and_most_Bader_charge": [1.88, 1.89]}, "Ga": {"ions_by_number_of_neighbours": {"4": 10}, "shortest_mean_longest_bond_Å": [1.919, 1.945, 1.978], "least_and_most_Bader_charge": [1.64, 1.66]}}, "within_2.9_Å_of_the_walls": {"Al": {"ions_by_number_of_neighbours": {"4": 54}, "shortest_mean_longest_bond_Å": [1.831, 1.889, 1.978], "least_and_most_Bader_charge": [2.49, 2.5]}, "N": {"least_and_most_Bader_charge": [-2.5, -1.96]}, "Sc": {"ions_by_number_of_neighbours": {"4": 5}, "shortest_mean_longest_bond_Å": [1.98, 2.05, 2.128], "least_and_most_Bader_charge": [1.88, 1.9]}, "Ga": {"ions_by_number_of_neighbours": {"4": 5}, "shortest_mean_longest_bond_Å": [1.905, 1.937, 1.988], "least_and_most_Bader_charge": [1.65, 1.67]}}}}, "gap_on_the_k-mesh,_which_misses_Γ,_in_a_single_domain_and_with_the_walls_eV": {"r²SCAN+rVV10": [4.78, 4.6], "HSE06": [5.71, 5.55]}, "structure_in_r²SCAN+rVV10": {"about": "The atoms within 2.9 Å of the plane where the domains were joined, in Å.", "cell": [[10.026, 0.0, 0.0], [0.0, 10.897, 0.0], [-0.027, 2.763, 23.672]], "atoms": ["Al -0.263 4.457 -2.379", "Al 2.172 6.282 -2.326", "N 0.282 6.277 -2.349", "N 2.696 4.454 -2.385", "Al -0.273 9.897 -2.387", "Al 2.212 0.819 -2.364", "N 0.309 0.810 -2.383", "N 2.782 9.927 -2.379", "Sc 4.783 4.497 -2.460", "Al 7.293 6.313 -2.358", "N 5.421 6.436 -2.321", "N 7.839 4.474 -2.410", "Ga 4.734 9.889 -2.434", "Al 7.298 0.791 -2.447", "N 5.432 0.765 -2.567", "N 7.859 9.883 -2.383", "Al -0.259 1.736 -0.833", "Al 2.205 3.509 -0.824", "N 0.278 3.533 -0.811", "N 2.748 1.721 -0.798", "Al -0.258 7.221 -0.816", "Al 2.228 8.981 -0.851", "N 0.316 8.994 -0.864", "N 2.781 7.201 -0.818", "Sc 4.875 1.654 -0.824", "Al 7.339 3.554 -0.833", "N 5.448 3.549 -0.851", "N 7.816 1.734 -0.876", "Al 4.707 7.286 -0.821", "Al 7.240 8.978 -0.839", "N 5.318 9.031 -0.804", "N 7.859 7.211 -0.805", "Al 0.411 9.906 0.781", "Al 2.865 0.780 0.864", "N -0.120 0.813 0.825", "N 2.329 9.885 0.802", "Al 0.404 4.479 0.828", "Al 2.884 6.296 0.833", "N -0.130 6.256 0.811", "N 2.380 4.468 0.822", "Al 5.407 9.882 0.881", "Ga 7.918 0.791 0.847", "N 4.766 0.700 0.980", "N 7.314 9.880 0.827", "Sc 5.357 4.514 0.893", "Al 7.972 6.262 0.829", "N 4.784 6.450 0.836", "N 7.473 4.467 0.826", "Al 0.431 7.160 2.349", "Al 2.941 8.997 2.346", "N -0.238 8.904 2.213", "N 2.323 7.190 2.392", "Al 0.414 1.773 2.375", "Al 2.878 3.525 2.408", "N -0.155 3.574 2.381", "N 2.302 1.738 2.388", "Al 5.420 7.207 2.397", "Al 7.922 8.964 2.333", "N 4.850 8.988 2.433", "N 7.313 7.180 2.345", "Ga 5.412 1.699 2.468", "Al 7.974 3.554 2.387", "N 4.744 3.489 2.553", "N 7.358 1.765 2.418"]}, "run_times": ["r²SCAN+rVV10 relaxation of the unit cell, with starts or steps proposed by the learned potential PET-MAD, and its Berry phases (4 atoms): 26 s on 8 vCPUs (AMD EPYC).", "r²SCAN+rVV10 relaxations and elastic bands of a clean wall in the DFT code, with starts or steps proposed by the learned potential PET-MAD (60 atoms): 322 s on 8 vCPUs (AMD EPYC).", "r²SCAN+rVV10 single points, with a search for lower electronic states (60 atoms): 61 s on 8 vCPUs (AMD EPYC).", "r²SCAN+rVV10 relaxations of the alloy's two single domains, in the DFT code, with starts or steps proposed by the learned potential PET-MAD (240 atoms): 499 s on 16 vCPUs (Intel Xeon Platinum 8488C).", "r²SCAN+rVV10 relaxations of the alloy with the wall at one place, in the DFT code, with starts or steps proposed by the learned potential PET-MAD, 5 runs (240 atoms): 210 to 343 s each on 16 vCPUs (AMD EPYC, Intel Xeon).", "r²SCAN+rVV10 elastic bands of one step of the wall, in the DFT code, with starts or steps proposed by the learned potential PET-MAD, 3 runs (240 atoms): 1,107 to 1,686 s each on 16 vCPUs (AMD EPYC, Intel Xeon).", "r²SCAN+rVV10 single points, with a search for lower electronic states (240 atoms): 4,701 s on 16 vCPUs (Intel Xeon).", "r²SCAN relaxation of the unit cell, with starts or steps proposed by the learned potential PET-MAD, and its Berry phases (4 atoms): 22 s on 8 vCPUs (AMD EPYC).", "r²SCAN single points, with a search for lower electronic states (240 atoms): 2,348 s on 16 vCPUs (Intel Xeon).", "PBEsol relaxation of the unit cell, with starts or steps proposed by the learned potential PET-MAD, and its Berry phases (4 atoms): 20 s on 8 vCPUs (AMD EPYC).", "PBEsol single points, with a search for lower electronic states (240 atoms): 472 s on 16 vCPUs (Intel Xeon).", "LDA relaxation of the unit cell, with starts or steps proposed by the learned potential PET-MAD, and its Berry phases (4 atoms): 17 s on 8 vCPUs (AMD EPYC).", "LDA single points, with a search for lower electronic states (240 atoms): 451 s on 16 vCPUs (Intel Xeon).", "HSE06 relaxation of the unit cell, with starts or steps proposed by the learned potential PET-MAD (4 atoms): 19 s on 8 vCPUs (AMD EPYC).", "HSE06 single points, with a search for lower electronic states (240 atoms): 7,261 s on 16 vCPUs (AMD EPYC)."]}